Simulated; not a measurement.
{"title": "Diffusion of Sc through IrAl, by Ir vacancies", "series": ["Guests in IrAl, on the Ir site", "Sc in intermetallic compounds, on a host atom's site"], "method": "Plane-wave PAW DFT in our DFT code, in a neutral periodic cell of the ideal crystal, of fixed size, at 0 K, with no zero-point energy or spin–orbit coupling. The learned potential PET-OMat-S 1.0 proposed starting structures, and gives none of the values. r²SCAN relaxed them with quicker settings: a 2×2×2 k-mesh, a smearing of 0.2 eV, coarser grids, larger cores for a host's late metals, and plane waves that fade out around 390 eV. r²SCAN's energies are single points at those structures, on a 5×5×5 mesh (interpolated from a coarser one) with that cutoff at 570 eV and a search for lower electronic and magnetic states, and are extrapolated from a smearing of 0.1 eV to none. PBEsol, RPBE and optB86b-vdW gave single points on the coarse mesh, with spin only where r²SCAN has moments and with those structures stretched to each one's own lattice, and take r²SCAN's correction for the mesh.", "search": "The potential found 8 forms and tried 37 paths between them. r²SCAN then made 9 relaxations, screened the saddles that could matter by single points, and made 6 climbing-image elastic bands, from bent starts. No saddle's vibrations were calculated. The search allows one vacancy, within 5.4 Å of the guest, and at most one host atom on a wrong site, so it leaves out clusters of vacancies. This is diffusion through the perfect lattice, while in a real film grain boundaries are often much faster.", "definitions": "The migration barrier is the highest saddle of the lowest path found on which the guest can travel without end, over the defect's lowest form. The pair has to travel as a whole, so the vacancy must also get round the guest, or leave it and come back. A binding energy is positive where the two attract. The activation energies are the highest saddle over the lone guest on its site, with and without the cost of making the vacancy, and hold at low temperature while few guests are paired. But where a vacancy costs less than the binding energy, most guests on these sites are paired in equilibrium, so the one with equilibrium vacancies counts from the pair, and equals the migration barrier. Clusters aren't allowed for. A guest that prefers another sort of site has to pay that difference too. A removed host atom joins its own pure element (face-centred cubic Ir; face-centred cubic Al), so energies for different sites aren't for one equilibrium. A relaxation volume is by how much the defect would swell a free crystal, and directions are on the conventional cell's three axes.", "known_errors": "Against measurements, the main method's activation energies with equilibrium vacancies, taken at a pure element's chemical potential or midway between the two and not at these records' narrower limits, were 51% off on average (2.25 eV, and at worst 101% too high, for Mo in MoSi₂) for 10 cases in TiC, ZrC, NbC, NiAl, MoSi₂, TiSi₂, CoSi₂ and TiN, and 9 were too high. That misses our mark for the values. The other functionals erred alike. The cell's size and the search's limits explain a part. The rest, which wasn't tested, is probably that real samples are off stoichiometry, and diffuse by clusters of defects or along boundaries. So diffusion in a real film may be many decades faster. The barrier wasn't checked apart from the other terms. In tests, a final mesh 1.6 times as dense moved 9 barriers by 0.01 eV on average (0.4% of their size, and 0.03 eV at most), and 21 vacancies' formation energies by 0.03 eV on average (1.4% of their size, and 0.13 eV at most). Cells of twice the size moved 14 barriers by 0.09 eV on average (3.0% of their size, and 0.39 eV at most), and 12 vacancies' formation energies by 0.07 eV on average (2.3% of their size, and 0.29 eV at most). VASP in our DFT code's place moved 7 barriers by 0.01 eV on average (0.3% of their size, and 0.02 eV at most), and 4 vacancies' formation energies by 0.01 eV on average (0.3% of their size, and 0.02 eV at most). The search can miss a lower path or form. Of 53 routes that a test searched again, twice as hard and with other potentials, 4 ended with a saddle or a resting form over 0.1 eV lower, and 2 with one that much higher, by up to 23% of the barrier. Binding energies are less sure in proportion. The denser mesh moved 7 of them by 0.03 eV on average (9% of their size, and 0.06 eV at most), and the larger cells moved 10 by 0.04 eV (10%, and 0.14 eV at most).", "doubts": ["Some of these results are doubtful; see the notes after them."], "host": {"name": "IrAl", "structure": "CsCl type", "space_group": "Pm-3m (221)", "r²SCAN lattice constants, Å": [2.994, 2.994, 2.994], "r²SCAN bulk modulus, GPa": 250, "supercell": "108 sites, at least 12.7 Å from their images", "formation energy, eV per atom": {"r²SCAN": -1.04, "PBEsol": -0.93, "RPBE": -0.92, "optB86b-vdW": -0.93}, "r²SCAN mean Bader charges, e": {"Ir": -2.33, "Al": 2.33}}, "values": {"migration barrier, eV": {"r²SCAN": 5.1, "PBEsol": 4.87, "RPBE": 4.48, "optB86b-vdW": 4.6}, "vacancy's formation energy, eV": {"against pure Ir": {"r²SCAN": 0.61, "PBEsol": 0.62, "RPBE": 0.56, "optB86b-vdW": 0.57}}, "binding energy of the lowest pair, eV": {"r²SCAN": 0.34, "PBEsol": 0.3, "RPBE": 0.28, "optB86b-vdW": 0.28}, "activation energy at a fixed concentration of vacancies, eV": {"r²SCAN": 4.75, "PBEsol": 4.57, "RPBE": 4.21, "optB86b-vdW": 4.32}, "r²SCAN binding energy of a pair 5.19 Å apart, eV": 0.25, "the path's highest hop that moves the guest": {"in which": "an atom of Al moves 2.44 Å and the guest moves 2.4 Å", "its top over the lowest pair, eV": {"r²SCAN": 1.82, "PBEsol": 1.79, "RPBE": 1.69, "optB86b-vdW": 1.8}}, "directions": "That barrier is for travel in all three dimensions.", "agreement": "r²SCAN, PBEsol, RPBE and optB86b-vdW put the migration barrier from 4.48 to 5.10 eV, a spread of 12% of r²SCAN's value."}, "rates": {"about": "Each is log₁₀ of a rate in s⁻¹, as ν exp(−E/kT) with that functional's energy. ν is 3.6 THz, the frequency in a sine-shaped well of the limiting hop's r²SCAN height, length and mass. That leaves out the entropy and the number of equivalent hops, which can add two or more decades, and an error of 0.1 eV is 0.75 decades at 400 °C.", "one pair's passages over the highest saddle": {"100 °C": {"r²SCAN": -56.3, "PBEsol": -53.2, "RPBE": -48.0, "optB86b-vdW": -49.6}, "400 °C": {"r²SCAN": -25.6, "PBEsol": -23.9, "RPBE": -21.0, "optB86b-vdW": -21.9}, "800 °C": {"r²SCAN": -11.4, "PBEsol": -10.3, "RPBE": -8.5, "optB86b-vdW": -9.1}}}, "the lowest form, in r²SCAN": {"form": "The guest is on a site of Ir, 0.07 Å from its centre. Empty site: Ir (4.2 Å from the guest).", "guest's nearest atoms' distances, Å": {"Al": [2.7, 2.7, 2.7, 2.7, 2.7, 2.7, 2.73, 2.73], "Ir": [2.9, 2.92, 2.93, 2.93, 3.01, 3.01]}, "guest's Bader charge, e": 1.43, "guest's Bader volume, Å³": 9.6, "guest's moment, μB": 0.0, "relaxation volume, Å³": 2.2, "atoms around the guest (x y z from it, Å)": "Al 1.51 -1.55 -1.61; Al 1.51 1.56 -1.61; Al -1.61 1.55 1.52; Al -1.61 -1.55 1.51; Al 1.61 -1.44 1.62; Al 1.61 1.44 1.62; Al -1.60 -1.54 -1.60; Al -1.60 1.54 -1.60; Ir 2.90 0.00 -0.08; Ir -0.09 0.00 2.92; Ir -0.05 -2.93 -0.04; Ir -0.05 2.93 -0.04; Ir -3.01 0.00 -0.05; Ir -0.06 0.00 -3.01"}, "the highest saddle, in r²SCAN": {"on a hop in which": "an atom of Ir moves 3.08 Å", "that atom's nearest atoms' distances, Å": {"Al": [2.16, 2.37, 2.38], "Sc": [2.4]}, "guest's nearest atoms' distances, Å": {"Ir": [2.4, 2.71, 2.71, 2.72, 2.72, 2.81], "Al": [2.78, 2.85, 2.86, 2.92, 2.98]}, "guest's Bader charge, e": 1.56, "guest's Bader volume, Å³": 9.1, "guest's moment, μB": 0.0, "relaxation volume, Å³": 10.3, "atoms around the guest (x y z from it, Å)": "Ir -0.02 -1.69 -1.70; Ir 1.53 -1.31 1.81; Ir 1.53 1.81 -1.32; Ir -1.58 -1.25 1.82; Ir -1.58 1.82 -1.25; Al -1.56 1.63 1.63; Ir 1.46 1.70 1.70; Al -0.04 -2.83 0.39; Al -0.04 0.39 -2.83; Al 2.91 0.16 0.16; Al -2.98 0.10 0.10; Al 0.00 3.23 0.17; Al 0.00 0.17 3.23"}, "path": {"about": "Energies here are r²SCAN's with the quicker settings, over form A, which is the lowest with the final ones. These hops can be repeated without end, and each round advances the guest by 2.12 Å along [0 1 1] on average.", "forms": {"A": {"energy, eV": 0.0, "form": "The guest is on a site of Ir, 0.07 Å from its centre. Empty site: Ir (4.2 Å from the guest)."}, "B": {"energy, eV": 0.23, "form": "The guest is on a site of Al, 0.14 Å from its centre. Empty or shared site: Ir (2.4 Å from the guest). An atom of Al (2.7 Å from the guest) stands on a site of Ir."}, "C": {"energy, eV": 0.36, "form": "The guest is on a site of Al, 0.17 Å from its centre. Empty or shared site: Ir (2.4 Å from the guest). An atom of Al (2.8 Å from the guest) stands on a site of Ir."}}, "hops": [{"from": "A", "to": "B", "in which": "an atom of Al moves 2.44 Å and the guest moves 2.4 Å", "top, eV": 1.79}, {"from": "B", "to": "C", "in which": "an atom of Ir moves 3.08 Å", "top, eV": 5.08}, {"from": "C", "to": "B", "in which": "an atom of Ir moves 3.08 Å", "top, eV": 5.08}, {"from": "B", "to": "B", "in which": "an atom of Al moves 2.45 Å and an atom of Al moves 2.45 Å", "top, eV": 1.72}, {"from": "B", "to": "A", "in which": "an atom of Al moves 2.44 Å and the guest moves 2.4 Å", "top, eV": 1.79}]}, "notes_on_the_results": {"doubts": ["In r²SCAN this ideal crystal would gain by forming vacancies at any chemical potentials, so a real one probably differs from it, and nothing is given for an equilibrium.", "In r²SCAN the guest and a vacancy on the Ir sites still attract by 0.25 eV when 5.19 Å apart. If that comes from the cell's size, that site's solution, binding and activation energies are off by up to as much.", "A host atom's hop limits the path, and atoms can take wrong sites well under its top. Cycles with two host atoms on wrong sites weren't tried, so the barrier is an upper bound."]}, "run_times": ["r²SCAN relaxation of the perfect supercell, in our DFT code (108 atoms): 48 s on 16 vCPUs (AMD EPYC).", "r²SCAN single points at the full cutoff, on the fine mesh with a search for lower electronic states, and on the coarse mesh, in our DFT code, 8 runs (107 to 108 atoms): 34 to 57 s each on one H100.", "single points in PBEsol, RPBE, optB86b-vdW, in our DFT code, 4 runs (107 to 108 atoms): 11 to 29 s each on one H100.", "relaxations of a reference crystal or molecule in each functional, in our DFT code, 8 runs (1 to 2 atoms): 6 to 34 s each on 8 vCPUs (AMD EPYC).", "a search for forms and paths with the learned potential PET-OMat-S 1.0, which only proposes structures (107 atoms): 298 s on 8 vCPUs (Intel Xeon).", "a stretch of the search for the lowest path, which is many r²SCAN relaxations and elastic bands, in our DFT code (107 atoms): 110 s on one H100.", "a search for single sites' forms with the learned potential PET-OMat-S 1.0, which only proposes structures, 2 runs (107 to 108 atoms): 46 to 259 s each on 4 vCPUs (AMD EPYC, Intel Xeon).", "r²SCAN relaxations of one site, in our DFT code, 2 runs (107 to 108 atoms): 35 to 54 s each on 8 vCPUs (AMD EPYC, AMD EPYC 9755)."]}